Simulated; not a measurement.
{"formula": "GeSe2", "space_group": "Fdd2", "property": "barrier to an ion's migration", "of": {"ion": "Se", "charge": -2, "mechanism": "vacancy", "path": "the easiest"}, "method": {"name": "a search for hops in the learned potential PET-MAD, which gave no path to be calculated in r²SCAN+rVV10", "program": "UPET 0.3.1 and ASE 3.30", "known_error": "For doubly charged ions in crystals without moments we have compared only four barriers with measurements, which plain r²SCAN missed by 0.1 to 0.3 eV, three of them too low."}, "notes": ["Within one search, any second potential only recalculates the energies, with no atom moved, and its figures aren't given here.", "The remaining notes are on the crystal's structure and ground state.", "The gap in r²SCAN+rVV10 is typically 20 to 30% too narrow, by our tests."], "caution": "Some of these results are doubtful; see the notes after them.", "values": {"barrier_eV": null}, "structure": {"cell": {"a": 12.382, "b": 23.671, "c": 7.163}, "sites": [["Ge", "8a", 0, 0, 0], ["Ge", "16b", 0.1235, 0.1383, -0.0163], ["Se", "16b", 0.0484, 0.0746, 0.2051], ["Se", "16b", 0.0579, 0.1288, 0.6748], ["Se", "16b", 0.0866, 0.2306, 0.0891]], "relaxed_in": "r²SCAN+rVV10", "starting_structure": "a calculated one from the Materials Project"}, "ground_state": {"method": "r²SCAN+rVV10", "program": "dft", "energy_above_hull_meV_per_atom": 11, "magnetic_order": "none"}, "notes_on_the_results": {"notes": ["No barrier is given, since in the learned potential PET-MAD the atoms round the vacancy rearrange too far for it to be followed from site to site, which can be a sign that the crystal itself is unstable. That rests on structures that the potential relaxed and DFT didn't.", "The remaining notes are on the crystal's structure and ground state.", "The crystal lies 11 meV per atom above another structure of this formula, one from the Materials Project in space group I-42d."]}, "run_times": {"this_property": ["The learned potential PET-MAD, relaxations and nudged elastic bands for a vacancy's hops, unfinished (53 atoms): 69 s on 16 vCPUs (Intel Xeon)."]}}